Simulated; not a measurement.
{"formula": "CeY3S6", "space_group": "P2_1/m", "property": "relaxed structure and formation energy", "method": {"name": "r²SCAN", "program": "dft", "known_error": "On compounds other than oxides and halides in our tests, it missed measured formation enthalpies by 0.06 eV per atom and volumes by 1.6% on average."}, "notes": ["A learned potential took the relaxation's first steps, and DFT finished it. No distortion of lower symmetry was looked for, except any that an order of spins or orbitals brings, so the crystal may be unstable against one.", "The hull is built from a list of measured and predicted phases of these elements, in the same method. Most of those were relaxed by a learned potential and then loosely by DFT, which in a few left the potential's cell as it was.", "In our tests the cohesive energies of 22 transition metals missed by 0.4 eV per atom on average, and a compound carries its elements' errors in proportion.", "A label such as Y1 counts that element's sites, in the structure's order.", "The formation energy is relative to fcc Ce, hcp Y (ferromagnetic in r²SCAN, unlike the real metal; the moments lower that metal by about 40 meV per Y atom) and orthorhombic S₈.", "Our list of phases has no other structure of this formula, so none was compared.", "r²SCAN leaves the 4f electron of trivalent Ce at the Fermi level, which can make an insulator a metal. A partly filled 4f shell has several states in r²SCAN, and a calculation can end in one that is up to 0.1 eV per atom above the lowest.", "Its gap is called direct or indirect in the zone of the magnetic cell, which is twice as large as the crystal's primitive cell and folds its bands.", "Beside the open 4f shell of trivalent Ce, Eu or Yb, the gap in r²SCAN usually opens at the 4f levels, and was 4 to 8 times too narrow in our tests on five oxides.", "r²SCAN can choose the wrong magnetic order, or give one to a crystal that really has none.", "The moment on Ce is the spin alone, without the orbital moment, which opposes the spin and is usually larger."], "caution": "Some of these results are doubtful; see the notes after them.", "values": {"formation_energy_eV_per_atom": -2.425, "energy_above_hull_meV_per_atom": 0, "cohesive_energy_eV_per_atom": 5.83, "band_gap_eV": 0.56, "gap_is_direct": false, "least_direct_gap_eV": 0.57, "density_g_per_cm3": 4.16, "volume_Å3_per_atom": 23.93, "magnetic_order": "antiferromagnetic", "kind_of_order_is_decided_in_this_method": false, "net_moment_μB_per_formula_unit": 0.0, "dimensions_of_bonding": 3, "is_polar": false, "nearest_neighbours_Å": {"Y–S": 2.67, "Ce–S": 2.91}, "neighbours": {"Ce": "8 S at 2.91 to 3.07 Å", "Y1 and Y2": "6 S at 2.67 to 2.80 Å [YS₆ octahedron, angles 83 to 99°]", "Y3": "7 S at 2.70 to 2.94 Å", "S1": "3 Ce (2 at 2.91 and 1 at 2.96 Å) and 2 Y at 2.94 Å", "S2 and S3": "4 Y at 2.67 to 2.90 Å", "S4": "3 Y (2 at 2.78 and 1 at 2.86 Å) and 2 Ce at 3.06 Å", "S5": "3 Y (2 at 2.67 and 1 at 2.73 Å) and 1 Ce at 2.98 Å", "S6": "3 Y (1 at 2.73 and 2 at 2.80 Å) and 2 Ce at 3.07 Å"}, "shortest_distances_of_other_pairs_Å": {"Ce–Y": 3.97}, "lowest_mixture_of_other_formulas": [{"formula": "Y2S3", "space_group": "Ia-3", "share_of_atoms": 0.5, "formation_energy_eV_per_atom": -2.408, "structure_is_by_analogy": true}, {"formula": "CeYS3", "space_group": "Cmcm", "share_of_atoms": 0.5, "formation_energy_eV_per_atom": -2.418, "structure_is_by_analogy": true}], "energy_above_that_mixture_meV_per_atom": -12}, "structure": {"cell": {"a": 11.098, "b": 4.008, "c": 11.361, "beta": 108.73}, "sites": [["Ce", "2e", 0.0487, 0.25, 0.1936], ["Y", "2e", 0.1611, 0.25, 0.5865], ["Y", "2e", 0.4408, 0.25, 0.3328], ["Y", "2e", 0.6797, 0.25, 0.0017], ["S", "2e", 0.1177, 0.25, 0.9627], ["S", "2e", 0.395, 0.25, 0.5589], ["S", "2e", 0.4775, 0.25, 0.1114], ["S", "2e", 0.7347, 0.25, 0.7721], ["S", "2e", 0.8046, 0.25, 0.2511], ["S", "2e", 0.9178, 0.25, 0.5935]], "relaxed_in": "r²SCAN", "before_relaxation": {"source": "a calculated one from the Materials Project", "space_group": "P2_1/m", "cell": {"a": 11.089, "b": 3.99, "c": 11.367, "beta": 108.56}, "sites": [["Ce", "2e", 0.0494, 0.25, 0.1935], ["Y", "2e", 0.1608, 0.25, 0.5866], ["Y", "2e", 0.4413, 0.25, 0.333], ["Y", "2e", 0.6801, 0.25, 0.0009], ["S", "2e", 0.1183, 0.25, 0.9642], ["S", "2e", 0.3944, 0.25, 0.5585], ["S", "2e", 0.4786, 0.25, 0.1122], ["S", "2e", 0.7348, 0.25, 0.7717], ["S", "2e", 0.8061, 0.25, 0.2505], ["S", "2e", 0.9174, 0.25, 0.5935]]}}, "notes_on_the_results": {"notes": ["Through its 8 S, Ce shares faces with 2 Ce and 1 Y, edges with 2 Ce and 6 Y, and corners with 6 Y. Through its 6 S, Y1 shares edges with 3 Ce and 4 Y, and corners with 2 Ce and 5 Y (Y–S–Y 118 to 129°). Through its 6 S, Y2 shares edges with 1 Ce and 6 Y, and corners with 2 Ce and 4 Y (Y–S–Y 118 to 141°). Through its 7 S, Y3 shares a face with 1 Ce, edges with 2 Ce and 6 Y, and corners with 2 Ce and 3 Y.", "The Y₂S₃ in the mixture lies 9 meV per atom below a measured form, which is in space group P2_1/m (COD 4030479).", "The relaxed crystal is itself among the listed phases, one from the Materials Project, and the Materials Project or the COD lists a sample in its space group.", "The magnetic order is undecided, since the lowest states are too close to rank with confidence.", "The gap depends on the order: in r²SCAN and on the same k-points, another state, with a net moment of 1.0 μB per formula unit, has a gap that is 0.09 eV narrower."]}, "run_times": {"relaxation_and_ground_state": ["r²SCAN single point, 2 runs (20 atoms): 26 s (48 k-points, light settings) and 81 s (20 k-points, spin-polarised) on 4 vCPUs (AMD EPYC).", "r²SCAN single point, 16 runs (spin-polarised): from 31 s (20 atoms, 48 k-points, light settings) to 16 min (40 atoms, 48 k-points) on 16 vCPUs (AMD EPYC), summing to 53 min.", "r²SCAN single point (80 atoms, 18 k-points, spin-polarised, light settings): 55 min on 32 vCPUs (AMD EPYC).", "r²SCAN relaxation (20 atoms, 90 k-points, spin-polarised, 7 steps): 6.3 min on 16 vCPUs (AMD EPYC).", "r²SCAN single point, with its SCF unconverged (80 atoms, 18 k-points, spin-polarised, light settings): 23 min on 16 vCPUs (AMD EPYC).", "r²SCAN single point with band energies, 2 runs (40 atoms, 48 k-points, spin-polarised): 27 min (bands at 29 k-points) and 32 min (bands at 107 k-points) on 16 vCPUs (AMD EPYC).", "Together these used 67 vCPU-hours."]}}